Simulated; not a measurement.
{"formula": "C8H8O4F2", "space_group": "P-1", "property": "electric field gradients and quadrupole couplings", "method": {"name": "r²SCAN+rVV10", "program": "dft", "known_error": "In our tests on 74 crystals, 83 quadrupole couplings of various elements lay typically 10% from the measured ones, and within 25% four times in five, though small ones can be far off."}, "notes": ["The gradients are for atoms at rest. Vzz is the tensor's principal value of largest size. A coupling is the size of eQVzz/h, for the isotope's tabulated quadrupole moment Q (Stone, IAEA, INDC(NDS)-0833, 2021). A site's number counts its element's sites in the structure's order.", "Our tests had no ²H. Where water or a CH₃, NH₃ or NH₄ group turns, a measured coupling is an average, and can be far smaller.", "The remaining notes are on the crystal's structure and ground state.", "In a crystal of molecules, the gap in r²SCAN+rVV10 was typically 35 to 45% narrower than by G₀W₀ in our tests."], "caution": "Some of these results are doubtful; see the notes after them.", "values": {"sites": {"C1": {"Vzz_1e21_V_per_m2": 2.87, "asymmetry": 0.42}, "C2": {"Vzz_1e21_V_per_m2": 5.37, "asymmetry": 0.02}, "C3": {"Vzz_1e21_V_per_m2": 4.15, "asymmetry": 0.85}, "C4": {"Vzz_1e21_V_per_m2": -2.9, "asymmetry": 0.98}, "H1": {"Vzz_1e21_V_per_m2": 2.75, "asymmetry": 0.1, "isotope": "2H", "quadrupole_coupling_size_MHz": 0.19, "highest_NQR_line_MHz": 0.147}, "H2": {"Vzz_1e21_V_per_m2": 2.71, "asymmetry": 0.05, "isotope": "2H", "quadrupole_coupling_size_MHz": 0.187, "highest_NQR_line_MHz": 0.143}, "H3": {"Vzz_1e21_V_per_m2": 2.71, "asymmetry": 0.1, "isotope": "2H", "quadrupole_coupling_size_MHz": 0.187, "highest_NQR_line_MHz": 0.145}, "H4": {"Vzz_1e21_V_per_m2": 2.66, "asymmetry": 0.1, "isotope": "2H", "quadrupole_coupling_size_MHz": 0.184, "highest_NQR_line_MHz": 0.143}, "O1": {"Vzz_1e21_V_per_m2": -14.4, "asymmetry": 0.1, "Vzz_axis": "at 90° to its shortest bond (to C)", "isotope": "17O", "quadrupole_coupling_size_MHz": 8.93, "highest_NQR_line_MHz": 2.68}, "O2": {"Vzz_1e21_V_per_m2": 15.2, "asymmetry": 0.32, "Vzz_axis": "at 34° to its shortest bond (to C)", "isotope": "17O", "quadrupole_coupling_size_MHz": 9.43, "highest_NQR_line_MHz": 2.77}, "F": {"Vzz_1e21_V_per_m2": 27.2, "asymmetry": 0.22}}}, "structure": {"cell": {"a": 5.5, "b": 6.356, "c": 6.176, "alpha": 104.88, "beta": 106.74, "gamma": 95.74}, "sites": [["C", "2i", 0.0589, 0.4128, 0.033], ["C", "2i", 0.167, 0.8261, 0.5889], ["C", "2i", 0.3103, 0.4423, 0.1581], ["C", "2i", 0.439, 0.2651, 0.2257], ["H", "2i", -0.0281, 0.7353, 0.4873], ["H", "2i", 0.0542, 0.7524, 0.0186], ["H", "2i", 0.1686, 0.953, 0.7463], ["H", "2i", 0.2546, 0.9001, 0.4818], ["O", "2i", 0.3262, 0.0771, 0.1815], ["O", "2i", 0.309, 0.6621, 0.6602], ["F", "2i", 0.4647, 0.6416, 0.2283]], "relaxed_in": "r²SCAN+rVV10", "starting_structure": "a measured one from the Crystallography Open Database"}, "ground_state": {"method": "r²SCAN+rVV10", "program": "dft", "energy_above_hull_meV_per_atom": 305, "magnetic_order": "none"}, "notes_on_the_results": {"notes": ["By Löwdin's projections, O1's p orbital along the axis of Vzz holds 1.81 electrons, and the two across it 1.48 each on average; O2's p orbital along the axis of Vzz holds 1.28 electrons, and the two across it 1.70 each on average. These counts move charge from anions to cations, so they compare only between sites with like neighbours, and to about 0.03 electron. In our tests such counts followed large changes of a gradient, but not always those of about 10%.", "Where the asymmetry is near 1, Vzz's sign and axis say little.", "The remaining notes are on the crystal's structure and ground state.", "Its volume ends 10% smaller and its cell's c ends 6% shorter than in the measured structure from which it began. The calculation leaves out thermal and zero-point expansion."]}, "run_times": {"this_property": ["r²SCAN+rVV10 single point with electric field gradients (22 atoms, 210 k-points): 9 s on 16 vCPUs (AMD EPYC).", "r²SCAN+rVV10 single point (22 atoms, 210 k-points): 13 s on 16 vCPUs (AMD EPYC).", "Together these used 5.9 vCPU-minutes."]}}